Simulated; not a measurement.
{"formula": "Fr2NaAlH6", "space_group": "Fm-3m", "property": "spin–orbit splittings at the band edges", "method": {"name": "r²SCAN with spin–orbit coupling", "program": "dft", "known_error": "In our tests on 11 semiconductors with no atom heavier than tellurium, r²SCAN's split-off energies were typically 5% under the measured ones (in Carrier and Wei, arXiv:cond-mat/0403409), while its gaps are usually too narrow, and its spin splittings have had only one test against measurement (Sakano et al., arXiv:1205.3005)."}, "notes": ["The bands, and so the gap, were made self-consistent with spin–orbit coupling, with no atom moved.", "The crystal has an inversion, which with time reversal keeps every level twofold, so no band's spins are split.", "The remaining notes are on the crystal's structure and ground state.", "Nearly all the compounds of Fr from which the hull is built are copies of like elements' compounds, so a missing competing phase is likelier than usual.", "The gap in r²SCAN is typically 20 to 30% too narrow, by our tests."], "values": {"r²SCAN_gap_without_the_coupling_eV": 2.46, "r²SCAN_gap_with_the_coupling_eV": 2.47, "valence_top_at": "X", "conduction_bottom_at": "Γ", "valence_spin_splitting_meV": 0, "valence_spin_splitting_coefficient_α_eV_Å": 0, "conduction_spin_splitting_meV": 0, "conduction_spin_splitting_coefficient_α_eV_Å": 0}, "structure": {"cell": {"a": 8.753}, "sites": [["Fr", "8c", 0.25, 0.25, 0.25], ["Na", "4a", 0, 0, 0], ["Al", "4b", 0.5, 0.5, 0.5], ["H", "24e", 0.2948, 0, 0]], "relaxed_in": "r²SCAN", "starting_structure": "a guess, made by putting other elements into another crystal's structure, with its cell estimated from like compounds, by learned potentials and a fit to DFT's volumes"}, "ground_state": {"method": "r²SCAN", "program": "dft", "energy_above_hull_meV_per_atom": 9, "magnetic_order": "none"}, "notes_on_the_results": {"notes": ["Without the coupling, neither edge is a threefold level that lies clear of the other bands, so no split-off energy is given."]}, "run_times": {"this_property": ["r²SCAN+SOC single point with band energies (10 atoms, 4×4×4 k-mesh, with a search for the band edges over many further k-points): 24 s on 16 vCPUs (Intel Xeon)."]}}